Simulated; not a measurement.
{"formula": "Sr4LaY3Te8", "space_group": "R-3m", "property": "Bader charges", "method": {"name": "r²SCAN+rVV10, with Bader's analysis of the density", "program": "our DFT code", "known_error": "In our tests on over 100 crystals, our DFT code's and VASP's mean charges of an element differed by 0.01 e in the median, and by about 0.3 e at most, in perchlorates, where our DFT code's match a calculation with all the electrons."}, "notes": ["A Bader charge is not an oxidation state: in a salt it's usually smaller, and in an alloy it also counts how the atoms share the space.", "Our own script averages the atoms' charges, and gives any maximum of the density on a bond between two like atoms of a non-metal or metalloid to those atoms.", "Electrons between the atoms, as in an electride, count as an atom's unless the density has a maximum there.", "The values leave out spin–orbit coupling."], "structure": {"cell": {"a": 8.997, "c": 22.595}, "sites": [["Sr", "3a", 0, 0, 0], ["Sr", "9e", 0.5, 0, 0], ["La", "3b", 0, 0, 0.5], ["Y", "9d", 0.5, 0, 0.5], ["Te", "6c", 0, 0, 0.2439], ["Te", "18h", 0.1626, 0.8374, 0.0876]], "relaxed_in": "r²SCAN+rVV10", "starting_structure": "a calculated one from the Alexandria database"}, "values": {"mean_charges_e": {"Sr": 1.41, "La": 1.53, "Y": 1.71, "Te": -1.54}, "mean_basin_volumes_Å3": {"Sr": 20.2, "La": 24.3, "Y": 17.8, "Te": 46.2}}, "ground_state": {"method": "r²SCAN+rVV10", "program": "our DFT code", "energy_above_hull_meV_per_atom": 44, "magnetic_order": "none"}, "run_times": {"this_property": ["Our DFT code, r²SCAN+rVV10 single point with Bader charges (16 atoms, 432 k-points): 28 s on 16 vCPUs (AMD EPYC)."]}}